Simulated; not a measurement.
{"what": "Modifying a surface, as before an etch: N replaced by O, on bare VN(100)", "coverage": "4 exchanges in the cell, which is 6.0 per nm², or 1/2 for each (1×1) cell of the unreconstructed face", "series": "The coverage changes, through 1, 2, 4, 6 and 8 in the cell.", "method": "Plane-wave PAW DFT in our DFT code, with a smooth cutoff centred on 570 eV, a shifted 4×4 mesh, a dipole correction, and Gaussian smearing of 0.2 eV, extrapolated to zero. Slabs and gases were relaxed in r²SCAN+rVV10. RPBE and rev-vdW-DF2 are single points on the r²SCAN+rVV10 structures and lattice, and of those only rev-vdW-DF2 has dispersion. The cell keeps the untreated lattice, so a modified layer can be strained. Energies have no zero-point, thermal or spin–orbit terms, and none is a barrier. Each slab's energy had a search for lower electronic states, spin-polarised ones included. Each gas is the lowest of a few shapes, in each functional's own lowest spin, which needn't be the measured ground state.", "starting_surface": "V₃₂N₃₂, over 67.0 Å². The slab was cut from the bulk crystal, with 4 atomic layers. The lowest 2 are held at the bulk's places.", "search": "Basin hopping with short anneals, on the learned potentials PET-MAD-XS and PET-MAD-S (1.6), which have no spin, tried 6,178 structures, with the added atoms on the surface, in its bonds and beneath it. From the lowest, 400 more were tried on another learned potential. The lowest structures on like materials were also tried here, first on a learned potential. The structure shown was missed by this coverage's own search, and made for this case from another coverage's or a like surface's lowest. The surface's own atoms could move, but none was added or lost beyond the exchange, which fixes only the net composition. A structure didn't count if a molecule had come off, if two like added atoms had bonded, if one lay among the held atoms, or if it stood over 6 Å above the starting top. DFT calculated 24 of them and relaxed 16, with PET-MAD-S choosing the optimiser's steps. The lowest in this cell needn't be the real surface's form, nor one that it can reach.", "known_errors": "This surface's values haven't been checked against measurements. On elemental metals, r²SCAN+rVV10 overbound 14 measured adatoms by a mean 12% of their bonds (0.41 eV), and RPBE erred by 5%. Against nine measured enthalpies of reactions among main-group gases, the bare electronic energies were off by a mean 2% (0.16 eV) in r²SCAN+rVV10, 8% in RPBE, 5% in rev-vdW-DF2 and 2% in HSE06. Against four of tungsten's fluorides, which also lack spin–orbit coupling, r²SCAN+rVV10 overbound by a mean 7% (0.9 eV). Removal energies haven't been checked against measurements, and aren't etch rates. They can jump by several eV between coverages, with how well the hole heals. Of about 1,600 whose remaining atoms another calculation also reached, a fifth were over 10% lower with the rest in its lowest known form. RPBE's removal energies can be far below the others'. In one test each on Si, TiN and HfO₂, relaxing the slabs in RPBE at its own volume raised them by 1, 5 and 19% (up to 0.65 eV), which closed under a fifth of that difference. A second search, twice as hard and from another seed, ended over 0.05 eV a cell above or below the first in 3 of 78 plain overlayers, and in 33 of 76 rebuilt layers. Those 33 differed by a median 3% of the mean reaction energy (0.04 eV), and four by over 10%. On the same structures and one k-point, VASP differed from our DFT code by a mean 0.7% in both 173 reaction energies (0.01 eV) and 100 removal energies (0.03 eV). ", "doubts": ["Some of these results are doubtful; see the notes after them."], "lowest_structure_in_r²SCAN+rVV10": "The added atoms lie on the surface, and break none of its back bonds.", "reaction_energies_eV (negative is downhill)": [{"reaction": "N(surface) + H₂O(g) + 1/2 H₂(g) → O(surface) + NH₃(g)", "mean_from_the_starting_surface": {"r²SCAN+rVV10": -0.65, "RPBE": -0.28, "rev-vdW-DF2": -0.3}, "methods_on_its_sign": "they agree", "mean_from_2_to_4_in_the_cell": {"r²SCAN+rVV10": -0.48, "RPBE": -0.07, "rev-vdW-DF2": -0.09}}, {"reaction": "N(surface) + 1/2 O₂(g) → O(surface) + 1/2 N₂(g)", "mean_from_the_starting_surface": {"r²SCAN+rVV10": -2.14, "RPBE": -1.84, "rev-vdW-DF2": -1.88}, "methods_on_its_sign": "they agree"}], "taking_off_an_atom": {"about": "The energy to take one atom of the surface into the gas, alone or with ligands from within 5 Å. PET-MAD-S ranked up to 12 unlike atoms that have enough within that reach, mostly with only their own and the nearest others, and DFT relaxed what the easiest of those left behind. That had no further search, so each value is an upper bound on its reaction's energy in this cell. A lone atom was taken from a modified site. Bonds and moves are net changes, since a like atom can drop into the hole. Only these products were tried.", "from_this_surface": [{"leaves_as": "V(g)", "its_unpaired_electrons_in_r²SCAN+rVV10": 5, "energy_eV": {"r²SCAN+rVV10": 6.06, "RPBE": 5.23, "rev-vdW-DF2": 6.42}, "methods_on_the_sign": "they agree", "bonds_cut": {"V–N": 3, "V–O": 2}, "atoms_tried": 2, "largest_move_of_the_rest_Å": 0.15, "doubts": ["Some of these results are doubtful; see the notes after them."], "notes_on_the_results": {"doubts": ["It's magnetic in r²SCAN+rVV10 (37.3 μB over all atoms) but hardly or not at all in rev-vdW-DF2, so that may be r²SCAN's known excess of magnetism.", "In r²SCAN+rVV10 the program warned of: unconfirmed state.", "In RPBE the program warned of: unconfirmed state.", "In rev-vdW-DF2 the program warned of: unconfirmed state."]}}, {"leaves_as": "VO₂(g)", "its_unpaired_electrons_in_r²SCAN+rVV10": 1, "energy_eV": {"r²SCAN+rVV10": 9.11, "RPBE": 5.99, "rev-vdW-DF2": 8.07}, "methods_on_the_sign": "they agree", "bonds_cut": {"V–O": 8, "V–N": 3}, "its_ligands": "It had 2 of its 2 ligands already.", "atoms_tried": 2, "largest_move_of_the_rest_Å": 0.19, "doubts": ["Some of these results are doubtful; see the notes after them."], "with_the_rest_in_its_lowest_known_form": {"about": "Another calculation reached a lower structure of the remaining atoms, by taking VO₂ off the surface with N replaced by O (4 in the cell), in another structure of that surface. Getting there from this one may take several hops, which weren't calculated, or only another order of the spins.", "energy_eV": {"r²SCAN+rVV10": 8.12, "RPBE": 4.35, "rev-vdW-DF2": 6.53}, "doubts": ["Some of these results are doubtful; see the notes after them."], "notes_on_the_results": {"doubts": ["It's magnetic in r²SCAN+rVV10 (36.1 μB over all atoms) but hardly or not at all in rev-vdW-DF2, so that may be r²SCAN's known excess of magnetism.", "In r²SCAN+rVV10 the program warned of: unconfirmed state.", "In RPBE the program warned of: unconfirmed state.", "In rev-vdW-DF2 the program warned of: unconfirmed state."]}}, "notes_on_the_results": {"doubts": ["It's magnetic in r²SCAN+rVV10 (38.0 μB over all atoms) but hardly or not at all in rev-vdW-DF2, so that may be r²SCAN's known excess of magnetism.", "In r²SCAN+rVV10 the program warned of: unconfirmed state.", "In RPBE the program warned of: unconfirmed state.", "In rev-vdW-DF2 the program warned of: unconfirmed state."]}}, {"leaves_as": "NO(g)", "its_unpaired_electrons_in_r²SCAN+rVV10": 1, "energy_eV": {"r²SCAN+rVV10": 9.16, "RPBE": 7.19, "rev-vdW-DF2": 8.55}, "methods_on_the_sign": "they agree", "bonds_cut": {"V–O": 5, "V–N": 5}, "its_ligands": "It had none of its 1 ligand, and took 1 from other atoms.", "atoms_tried": 1, "largest_move_of_the_rest_Å": 0.15, "doubts": ["Some of these results are doubtful; see the notes after them."], "with_the_rest_in_its_lowest_known_form": {"about": "Another calculation reached a lower structure of the remaining atoms, by taking NO off the surface with N replaced by O (4 in the cell), in another structure of that surface. Getting there from this one may take several hops, which weren't calculated, or only another order of the spins.", "energy_eV": {"r²SCAN+rVV10": 7.68, "RPBE": 4.38, "rev-vdW-DF2": 6.0}, "doubts": ["Some of these results are doubtful; see the notes after them."], "notes_on_the_results": {"doubts": ["It's magnetic in r²SCAN+rVV10 (39.3 μB over all atoms) but hardly or not at all in rev-vdW-DF2, so that may be r²SCAN's known excess of magnetism.", "In r²SCAN+rVV10 the program warned of: unconfirmed state.", "In rev-vdW-DF2 the program warned of: unconfirmed state."]}}, "notes_on_the_results": {"doubts": ["It's magnetic in r²SCAN+rVV10 (40.9 μB over all atoms) but hardly or not at all in rev-vdW-DF2, so that may be r²SCAN's known excess of magnetism.", "In r²SCAN+rVV10 the program warned of: unconfirmed state.", "In RPBE the program warned of: unconfirmed state.", "In rev-vdW-DF2 the program warned of: unconfirmed state."]}}], "from_the_starting_surface": [{"leaves_as": "V(g)", "its_unpaired_electrons_in_r²SCAN+rVV10": 5, "energy_eV": {"r²SCAN+rVV10": 7.63, "RPBE": 6.79, "rev-vdW-DF2": 8.02}, "methods_on_the_sign": "they agree", "bonds_cut": {"V–N": 5}, "atoms_tried": 1, "largest_move_of_the_rest_Å": 0.19, "doubts": ["Some of these results are doubtful; see the notes after them."], "with_the_rest_in_its_lowest_known_form": {"about": "Another calculation reached a lower structure of the remaining atoms, by taking VBr₄ off the surface with added Br (4 in the cell). Getting there from this one may take several hops, which weren't calculated, or only another order of the spins.", "energy_eV": {"r²SCAN+rVV10": 7.47, "RPBE": 6.84, "rev-vdW-DF2": 8.05}, "doubts": ["Some of these results are doubtful; see the notes after them."], "notes_on_the_results": {"doubts": ["It's magnetic in r²SCAN+rVV10 (34.9 μB over all atoms) but hardly or not at all in rev-vdW-DF2, so that may be r²SCAN's known excess of magnetism.", "In r²SCAN+rVV10 the program warned of: unconfirmed state.", "In RPBE the program warned of: unconfirmed state.", "In rev-vdW-DF2 the program warned of: unconfirmed state."]}}, "notes_on_the_results": {"doubts": ["It's magnetic in r²SCAN+rVV10 (34.2 μB over all atoms) but hardly or not at all in rev-vdW-DF2, so that may be r²SCAN's known excess of magnetism.", "In r²SCAN+rVV10 the program warned of: unconfirmed state.", "In RPBE the program warned of: unconfirmed state.", "In rev-vdW-DF2 the program warned of: unconfirmed state."]}}]}, "the_modified_layer": {"about": "All in r²SCAN+rVV10, as means over each group. For the surface's own atoms, two numbers are the values before and after the modification. Bonds are judged by distance. A back bond joins two of the starting surface's atoms, other than H and terminal groups, and counts as broken once it's 25% longer or another atom has gone into it. ICOHP (more negative for a stronger covalent bond, and not a bond energy) and the bond order ICOBI come from our DFT code's own, still provisional projection, and compare only between bonds of the same elements. Bader's charges are left out where their basins are in doubt. Löwdin's depend on the projection, and show only trends.", "added_atoms": [{"atoms": "4 O, bonded to 5 V", "height_over_those_Å": 0.56, "Bader_charge_e": -1.39, "Löwdin_charge_e": -0.88, "O–V": {"length_Å": 2.148, "range_Å": [2.12, 2.18], "ICOHP_eV": -2.34, "ICOBI": 0.31}}], "lowest_and_highest_added_atom_over_the_starting_top_Å": [-0.05, -0.04], "mean_distance_to_the_nearest_like_added_atom_Å": {"O": 2.87}, "the_surface's_atoms": [{"atoms": "4 V, bonded to 1 O of the added atoms", "rise_Å": -0.08, "Bader_charge_e": [1.63, 1.64], "change_of_Löwdin_charge_e": 0.02, "size_of_the_Hirshfeld_moment_μB": [1.18, 1.36], "back_bonds_an_atom": {"before": 6.0, "kept": 5.0, "lost_in_the_exchange": 1.0}, "kept_back_bonds": {"to": "N", "length_Å": [2.067, 2.052], "ICOHP_eV": [-3.07, -3.17], "ICOBI": [0.413, 0.426]}}, {"atoms": "8 V, bonded to 2 O of the added atoms", "rise_Å": 0.01, "Bader_charge_e": [1.7, 1.62], "change_of_Löwdin_charge_e": -0.02, "size_of_the_Hirshfeld_moment_μB": [0.96, 1.27], "back_bonds_an_atom": {"before": 5.0, "kept": 3.0, "lost_in_the_exchange": 2.0}, "kept_back_bonds": {"to": "N", "length_Å": [2.02, 1.973], "ICOHP_eV": [-3.59, -3.88], "ICOBI": [0.584, 0.62]}}], "broken_back_bonds_in_the_cell": 0, "the_cell's_net_and_summed_absolute_moments_μB": {"before": [5.45, 36.8], "after": [3.44, 39.7]}}, "levels_eV": {"work_function_before_and_after": {"r²SCAN+rVV10": [3.64, 3.17], "RPBE": [3.5, 3.1], "rev-vdW-DF2": [4.04, 3.67]}, "its_change": {"r²SCAN+rVV10": -0.48, "RPBE": -0.4, "rev-vdW-DF2": -0.37}}, "other_structures": {"others_that_r²SCAN+rVV10_relaxed_to_within_0.01_to_0.2_eV_a_cell": 3, "some_with_other_sites_or_bonds (which needn't be the next lowest)": [{"r²SCAN+rVV10_energy_above_this_one_eV_a_cell": 0.77, "added_atoms": "3 O bonded to 5 V; 1 O bonded to 1 V. Broken bonds of the surface's own: 1."}, {"r²SCAN+rVV10_energy_above_this_one_eV_a_cell": 1.08, "added_atoms": "3 O bonded to 5 V; 1 O bonded to 1 V. Broken bonds of the surface's own: 0."}]}, "structure": {"about": "Relaxed in r²SCAN+rVV10, in Cartesian Å, and without its 32 deepest atoms.", "cell": [[8.183, 0.0, 0.0], [0.0, 8.183, 0.0], [0.0, 0.0, 26.0]], "added": ["O 6.13 4.08 8.30", "O 2.03 8.17 8.30", "O 0.01 6.15 8.30", "O 4.10 2.06 8.30"], "others": ["N 8.18 2.07 8.43", "N 4.08 6.16 8.43", "N 2.03 4.10 8.43", "N 6.12 0.01 8.43", "V 1.95 2.14 8.20", "V 6.04 6.23 8.20", "V 0.06 4.03 8.15", "V 4.15 8.12 8.15", "V 8.08 0.10 8.14", "V 3.99 4.20 8.14", "V 2.13 6.05 8.10", "V 6.22 1.96 8.10", "V 6.13 8.17 6.21", "V 2.04 4.08 6.21", "V 0.01 2.05 6.21", "V 4.10 6.14 6.21", "N 2.04 6.14 6.21", "N 6.13 2.05 6.21", "N 2.04 2.05 6.20", "N 6.13 6.14 6.20", "N 8.18 4.10 6.19", "N 4.08 0.01 6.19", "N 8.18 0.00 6.18", "N 4.09 4.10 6.18", "V 6.13 4.11 6.12", "V 2.04 0.02 6.12", "V 8.16 6.15 6.12", "V 4.07 2.05 6.12"]}, "notes_on_the_results": {"doubts": ["It's magnetic in r²SCAN+rVV10 (39.7 μB over all atoms) but hardly or not at all in rev-vdW-DF2, so that may be r²SCAN's known excess of magnetism.", "In r²SCAN+rVV10 the program warned of: unconfirmed state.", "In RPBE the program warned of: unconfirmed state.", "In rev-vdW-DF2 the program warned of: unconfirmed state.", "Of the starting surface: It's magnetic in r²SCAN+rVV10 (36.8 μB over all atoms) but hardly or not at all in rev-vdW-DF2, so that may be r²SCAN's known excess of magnetism.", "Of the starting surface: In r²SCAN+rVV10 the program warned of: unconfirmed state.", "Of the starting surface: In RPBE the program warned of: unconfirmed state.", "Of the starting surface: In rev-vdW-DF2 the program warned of: unconfirmed state."]}, "run_times": ["r²SCAN+rVV10 relaxation of the starting surface in our DFT code, with other functionals' single points (64 atoms): 5,488 s on 16 vCPUs (AMD EPYC).", "r²SCAN+rVV10 relaxations of a gas in our DFT code, with other functionals' single points, 8 runs (1 to 4 atoms): 29 to 1,033 s each on 8 vCPUs (AMD EPYC, AMD EPYC 9755).", "relaxations with the treatment undone, on the learned potential PET-MAD-S (1.6): 210 s on 32 vCPUs (AMD EPYC 9755).", "r²SCAN+rVV10 relaxations of the surfaces that products leave behind, in our DFT code, with other functionals' single points, 2 runs (63 atoms): 2,286 to 9,426 s each on 32 vCPUs (AMD EPYC, Intel Xeon 6975P-C).", "basin hopping on the learned potentials PET-MAD-XS and PET-MAD-S (1.6), 2 runs (64 atoms): 783 to 810 s each on 16 vCPUs (AMD EPYC).", "random changes to structures, with no calculation, 2 runs: 6 to 8 s each on 4 vCPUs (AMD EPYC).", "relaxations with a learned potential, and not DFT, 4 runs (64 atoms): 1 to 21 s each on one shared H100.", "r²SCAN+rVV10 relaxations of a coverage's candidates in our DFT code, with other functionals' single points, 2 runs (64 atoms): 6,836 to 17,196 s each on 32 vCPUs (AMD EPYC, AMD EPYC 9755)."]}